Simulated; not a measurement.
{"formula": "SrMnN3", "space_group": "Cmcm", "property": "band gap", "method": {"name": "HSE06, without phonons or spin–orbit coupling", "program": "dft", "known_error": "In our tests HSE06 left no gap in two magnets that are measured to have one of about 1 eV or more."}, "notes": ["The calculation keeps the crystal's symmetry, so it could miss a gap that needs orbitals or charges to order, or atoms to pair.", "The remaining notes are on the crystal's structure and ground state.", "r²SCAN can give a metal moments that are too large, or that the real one lacks, and can choose the wrong order."], "caution": "The crystal's structure or ground state is in some doubt; see the notes after the results.", "values": {"band_gap_eV": 0.0}, "structure": {"cell": {"a": 4.094, "b": 11.976, "c": 5.558}, "sites": [["Sr", "4c", 0, 0.3741, 0.25], ["Mn", "4c", 0, 0.0901, 0.25], ["N", "4a", 0, 0, 0], ["N", "8g", 0.1536, 0.6857, 0.25]], "relaxed_in": "r²SCAN", "starting_structure": "a calculated one from the Alexandria database"}, "ground_state": {"method": "r²SCAN", "program": "dft", "energy_above_hull_meV_per_atom": 65, "band_gap_eV": 0.0, "magnetic_order": "antiferromagnetic"}, "notes_on_the_results": {"notes": ["The valence and conduction bands overlap, by at least 0.53 eV.", "The remaining notes are on the crystal's structure and ground state.", "Without a U, r²SCAN may turn an insulating nitride with moments into a metal: in our tests HSE06 opened a gap of over 0.3 eV in 12 of 40 such metals."]}, "run_times": {"this_property": ["HSE06 single point with band energies (10 atoms, 144 k-points, bands at 8 k-points, spin-polarised): 14 min on 16 vCPUs (AMD EPYC).", "PBEsol+U single point, 2 runs (10 atoms, 36 k-points, spin-polarised): 10 s each on 4 vCPUs (AMD EPYC).", "PBEsol+U search for the lowest filling of the orbitals (10 atoms, 36 k-points, spin-polarised, light settings): 19 s on 4 vCPUs (AMD EPYC).", "HSE06 single point (10 atoms, 144 k-points, spin-polarised): 2.1 min on 16 vCPUs (AMD EPYC).", "Together these used 4.2 vCPU-hours."]}}